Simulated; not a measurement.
{"formula": "Y2MnRuSi2", "space_group": "P-4m2", "property": "optical response and colour of a metal", "method": {"name": "r²SCAN", "program": "dft", "known_error": "In our tests on 21 metals, its reflectance near 633 nm missed the measured one by 4 percentage points in the median, but by 19 to 28 in copper, TiN and AuAl₂, and in an earlier test by 38 in VN."}, "notes": ["The spectrum is that of independent particles, without local fields or spin–orbit coupling. The free electrons' damping isn't calculated, but taken as 0.1 eV. The transitions between bands are smeared by 0.1 eV, and their lifetimes, which would smooth peaks and dips, are left out.", "A reflectance is a flat surface's at normal incidence, and the colour is that of its mirror reflection in daylight. They and ε are means over polarisations. The film is free-standing and has that mean ε, and the sunlight is AM1.5G. The sphere is far smaller than the wavelength, and a value for a range is a mean over photon energy.", "These are the figures of the magnetic order that is given, and can change much with that order. The plasma energy and colour can be far off if the moments are false.", "The lowest plasmon is taken as the first energy at which ε₁ rises through zero with an ε₂ under 2, or under 5 if that zero is sharp. The strongest peak of energy loss can lie far higher. Over 8 eV ε₁ often grazes zero, so the plasmon can be many eV wide, and another zero could have counted. Its energy hasn't been tested against measurement.", "The remaining notes are on the crystal's structure and ground state.", "r²SCAN can give a metal moments that are too large, or that the real one lacks, and can choose the wrong order."], "values": {"unscreened_plasma_energy_of_free_electrons_eV": 2.79, "least_unscreened_plasma_energy_over_polarisations_eV": 2.49, "polarisation_of_plasmon_and_onset": "across c", "lowest_plasmon_eV": 16.29, "interband_onset_eV": null, "reflectance_percent": {"450 nm": 42, "550 nm": 46, "633 nm": 52, "650 nm": 54}, "permittivity_at_633_nm": {"ε1": -1.9, "ε2": 17}, "interband_ε2": {"0.5 eV": 31, "0.75 eV": 26, "1 eV": 25, "1.25 eV": 26, "1.5 eV": 24, "2 eV": 16, "3 eV": 11, "5 eV": 8.0}, "plasmonic_quality_−ε1/ε2_at_633_nm": 0.11, "colour_CIELAB": {"L*": 74, "a*": 5, "b*": 6, "C*": 7}, "sunlight_absorbed_by_an_opaque_piece_percent": 49, "daylight_through_a_10_nm_film_percent": 33, "width_of_hyperbolic_range_eV": 0.0, "absorption_of_a_small_sphere_in_water_um2_per_um3": {"400 to 700 nm": 18, "700 to 1350 nm": 5.0}, "mean_interband_ε2_from_800_to_2500_nm": 26}, "structure": {"cell": {"a": 3.99, "c": 7.138}, "sites": [["Y", "2g", 0, 0.5, 0.3344], ["Mn", "1a", 0, 0, 0], ["Ru", "1b", 0.5, 0.5, 0], ["Si", "2g", 0, 0.5, 0.7944]], "relaxed_in": "r²SCAN", "starting_structure": "a calculated one from the Open Quantum Materials Database"}, "ground_state": {"method": "r²SCAN", "program": "dft", "energy_above_hull_meV_per_atom": 7, "magnetic_order": "ferromagnetic"}, "notes_on_the_results": {"notes": ["The free electrons' plasma energy is 2.79 eV (2.9 across c and 2.5 along c). The plasmon is given for light polarised across c, where the crystal conducts best. That polarisation's ε₁ first rises through zero at 0.44 eV, but with an ε₂ of 34 that is too damped to count as a plasmon. The lowest zero that is sharp, or has little loss, is the plasmon at 16.29 eV.", "Up to 8 eV, the mean ε₂ of the transitions between bands has local peaks of 32 at 0.6 eV and 28 at 1.2 eV. For light polarised across c, the ε₂ of the transitions between bands is already over 1 at 0.3 eV, the lowest energy that is looked at, so no onset is given. A clear window, in which it stays under 1 just above the plasmon, is looked for only where the plasmon lies under 5 eV.", "At 633 nm, by axis, ε is −3.2 + 20i across c and 0.59 + 11i along c. Depending on the polarisation, it reflects 57% across c and 43% along c, a contrast of 14 points.", "The absorption of a small sphere of it in water has no strong, clear peak between 0.5 and 5 eV, but rises to 53 μm² per μm³ by 5 eV. The sphere's plasmon needs ε₁ near −3.5 and a small ε₂.", "From 1.94 eV to 2.37 eV, ε₁ is negative for one polarisation and positive for another, and that is the widest of several such stretches. But to count as hyperbolic it has to be larger in size than ε₂ in both, and no such range is 0.05 eV wide. Within that stretch it comes nearest at 2.06 eV, where ε is −2.8 + 18i across c and 1.7 + 11i along c."]}, "run_times": {"this_property": ["r²SCAN single point with independent-particle optics (6 atoms, 810 k-points, 405-point k-mesh for the optics, 87 bands, k·p interpolation between the k-points, spin-polarised): 98 s on 4 vCPUs (AMD EPYC)."]}}